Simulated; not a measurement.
{"formula": "MoS2", "space_group": "R3m", "property": "electric field gradients and quadrupole couplings", "method": {"name": "r²SCAN+rVV10", "program": "dft", "known_error": "In our tests on 74 crystals, 83 quadrupole couplings of various elements lay typically 10% from the measured ones, and within 25% four times in five, though small ones can be far off."}, "notes": ["The gradients are for atoms at rest. Vzz is the tensor's principal value of largest size. A coupling is the size of eQVzz/h, for the isotope's tabulated quadrupole moment Q (Stone, IAEA, INDC(NDS)-0833, 2021). A site's number counts its element's sites in the structure's order."], "caution": "The crystal's structure or ground state is in some doubt; see the notes after the results.", "structure": {"cell": {"a": 3.175, "c": 18.585}, "sites": [["Mo", "3a", 0, 0, 0], ["S", "3a", 0, 0, 0.2497], ["S", "3a", 0, 0, 0.417]], "relaxed_in": "r²SCAN+rVV10", "starting_structure": "a measured one from the Crystallography Open Database"}, "values": {"sites": {"Mo": {"Vzz_1e21_V_per_m2": -7.72, "asymmetry": 0.0, "isotope": "95Mo", "quadrupole_coupling_size_MHz": 4.1, "highest_NQR_line_MHz": 1.23}, "S1": {"Vzz_1e21_V_per_m2": -5.58, "asymmetry": 0.0, "Vzz_axis": "along c", "isotope": "33S", "quadrupole_coupling_size_MHz": 9.36, "highest_NQR_line_MHz": 4.68}, "S2": {"Vzz_1e21_V_per_m2": -5.42, "asymmetry": 0.0, "Vzz_axis": "along c", "isotope": "33S", "quadrupole_coupling_size_MHz": 9.09, "highest_NQR_line_MHz": 4.55}}}, "measured": ["Measured on MoS2 (P63/mmc): field gradient asymmetry 0.01 (for Mo, by magic-angle-spinning NMR, on a powder).", "Measured on MoS2 (P63/mmc): quadrupole coupling 3.61 MHz (for Mo, for ⁹⁵Mo, by magic-angle-spinning NMR, on a powder)."], "ground_state": {"method": "r²SCAN+rVV10", "program": "dft", "energy_above_hull_meV_per_atom": 0, "magnetic_order": "none"}, "notes_on_the_results": {"notes": ["By Löwdin's projections, S1's p orbital along the axis of Vzz holds 1.55 electrons, and the two across it 1.38 each on average; S2's p orbital along the axis of Vzz holds 1.55 electrons, and the two across it 1.39 each on average. These counts move charge from anions to cations, so they compare only between sites with like neighbours, and to about 0.03 electron. So small an imbalance says little about the gradient.", "The remaining notes are on the crystal's structure and ground state.", "At its size, the gap in r²SCAN+rVV10 is typically 20 to 40% too narrow, by our tests, and can be under half the real one."]}, "run_times": {"this_property": ["r²SCAN+rVV10 single point with electric field gradients (3 atoms, 722 k-points): 4 s on 4 vCPUs (AMD EPYC).", "r²SCAN+rVV10 single point (3 atoms, 722 k-points): 6 s on 4 vCPUs (AMD EPYC).", "Together these used 40 vCPU-seconds."]}}